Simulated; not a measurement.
{"formula": "CaFe4P12", "space_group": "Im-3", "property": "plasma frequency and Fermi velocity", "method": {"name": "r²SCAN", "program": "The DFT code and BoltzTraP2 26.3.1", "known_error": "In our tests on 28 metals, its plasma frequencies missed the measured ones by 13% in the median and were mostly too high, most of all in the magnets Fe and FeSn, at 1.7 and 2.6 times the measured."}, "notes": ["BoltzTraP2 interpolated the bands from 57 irreducible k-points. The sums over the Fermi surface are at 300 K, without spin–orbit coupling. The plasma frequency is Drude's, unscreened. All electrons are taken to have one mean free path λ, which isn't calculated. Correlations that make electrons heavier are left out.", "These are the figures of the magnetic order that is given, and can change much with that order.", "The remaining notes are on the crystal's structure and ground state.", "r²SCAN puts the magnetic metals Cr, Fe and Co too low in energy beside many of their compounds, so one that has been made can seem unstable, most of all where that element is among its competing phases."], "caution": "The crystal's structure or ground state is in some doubt; see the notes after the results.", "structure": {"cell": {"a": 7.782}, "sites": [["Ca", "2a", 0, 0, 0], ["Fe", "8c", 0.25, 0.25, 0.25], ["P", "24g", 0, 0.1489, 0.3529]], "relaxed_in": "r²SCAN", "starting_structure": "a calculated one from the Alexandria database"}, "values": {"plasma_frequency_eV": 1.39, "rms_fermi_velocity_1e5_m_per_s": 1.59, "resistivity_times_mean_free_path_1e-16_ohm_m2": 52.6, "spin_polarisation_of_current_percent": 18}, "ground_state": {"method": "r²SCAN", "program": "dft", "energy_above_hull_meV_per_atom": 30, "magnetic_order": "ferromagnetic"}, "notes_on_the_results": {"notes": ["The mean plasma frequency is 1.07 eV for the majority spin and 0.89 eV for the minority spin, which add in squares. In these sums the two spins have 0.03 and 0.38 states per eV and atom, with root-mean-square velocities of 4.31 and 1.06 × 10⁵ m/s. With one relaxation time, the current's spin polarisation is 18%, in favour of the majority spin.", "The remaining notes are on the crystal's structure and ground state.", "DFT often gives a metal weak moments that the real one lacks, so this one's may not be real."]}, "run_times": {"this_property": ["r²SCAN single point with band energies, 3 runs (17 atoms, 8×8×8 k-mesh, spin-polarised): from 16 s (bands at 24 k-points) to 51 s (bands at 320 k-points) on 16 vCPUs (AMD EPYC), summing to 84 s.", "BoltzTraP2, band interpolation and Boltzmann transport, 2 runs (17 atoms, 11 bands): 5 s (24 irreducible k-points) and 5 s (57 irreducible k-points) on 4 vCPUs (AMD EPYC).", "Together these used 23 vCPU-minutes."]}}